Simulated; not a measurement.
{"formula": "Ba8SrAu6", "space_group": "R-3", "property": "electric field gradients and quadrupole couplings", "method": {"name": "r²SCAN+rVV10", "program": "dft", "known_error": "These runs use's own PAW data, which differ from the ground state's."}, "notes": ["The gradients are for atoms at rest. Vzz is the tensor's principal value of largest size. A coupling is the size of eQVzz/h, for the isotope's tabulated quadrupole moment Q (Stone, IAEA, INDC(NDS)-0833, 2021). A site's number counts its element's sites in the structure's order.", "Spin–orbit coupling is left out, which can move the gradients at and beside Au. In our tests it moved some heavy elements' by next to nothing, and Bi's in Bi₂Se₃ by over half."], "caution": "Some of these results are doubtful; see the notes after them.", "structure": {"cell": {"a": 8.092, "c": 33.727}, "sites": [["Ba", "6c", 0, 0, 0.3334], ["Ba", "18f", 0, 0.3345, 0.8919], ["Sr", "3a", 0, 0, 0], ["Au", "18f", 0, 0.3269, 0.0558]], "relaxed_in": "r²SCAN+rVV10", "starting_structure": "a calculated one from the Alexandria database"}, "values": {"sites": {"Ba1": {"Vzz_1e21_V_per_m2": -0.37, "asymmetry": 0.0, "isotope": "137Ba", "quadrupole_coupling_size_MHz": 2.08, "highest_NQR_line_MHz": 1.04}, "Ba2": {"Vzz_1e21_V_per_m2": 1.1, "asymmetry": 0.38, "isotope": "137Ba", "quadrupole_coupling_size_MHz": 6.25, "highest_NQR_line_MHz": 3.2}, "Sr": {"Vzz_1e21_V_per_m2": -1.29, "asymmetry": 0.0, "isotope": "87Sr", "quadrupole_coupling_size_MHz": 9.5, "highest_NQR_line_MHz": 1.58}, "Au": {"Vzz_1e21_V_per_m2": -4.68, "asymmetry": 0.16, "Vzz_axis": "along its bonds to Ba and Sr", "isotope": "197Au", "quadrupole_coupling_size_MHz": 61.8, "highest_NQR_line_MHz": 31.1}}}, "ground_state": {"method": "r²SCAN+rVV10", "program": "dft", "energy_above_hull_meV_per_atom": 53, "magnetic_order": "none"}, "notes_on_the_results": {"notes": ["By Löwdin's projections in the DFT code, Au's d orbitals hold 9.70 electrons, and dxy + dx²−y² − (dxz + dyz)/2 − dz² is −0.01, with z along the axis of Vzz. These counts move charge from anions to cations, so they compare only between sites with like neighbours, and to about 0.03 electron. A positive imbalance makes Vzz more positive, but uneven p orbitals, which aren't counted, often outweigh it.", "The gradient at Au is less sure than the known error says. Those of linear gold(I) were 11 to 38% too small, and those of square-planar gold(III) up to 1.9 mm/s off, most of all where the measured one is near zero.", "At Ba1, Ba2 and Sr, a coarser mesh of k-points may change the gradient by up to a quarter, or by 0.04 × 10²¹ V/m² where it is small."]}, "run_times": {"this_property": ["r²SCAN+rVV10 single point with electric field gradients (15 atoms, 320 k-points): 3.4 min on 4 vCPUs (Intel Xeon).", "r²SCAN+rVV10 single point with electric field gradients on a coarser k-mesh as a check (15 atoms, 196 k-points): 2.0 min on 4 vCPUs (Intel Xeon).", "r²SCAN+rVV10 single point (15 atoms, 196 k-points): 34 s on 16 vCPUs (Intel Xeon).", "Together these used 30 vCPU-minutes."]}}